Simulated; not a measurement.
{"formula": "K3Ca2USe6", "space_group": "C2/m", "property": "orbital make-up of the electronic states", "method": {"name": "r²SCAN+rVV10, with Löwdin's projections of the states", "program": "our DFT code", "known_error": "In our tests on 61 crystals, our DFT code and VASP agreed within 0.05 eV on a centre and 1 point on a share nine times in ten, but another choice of orbitals often changes a share by 10 to 60% of itself, and typically moves a centre by 0.1 eV, or by 0.3 for an early metal's d and 0.7 for a metal's p."}, "notes": ["Our DFT code projects the states on free atoms' orbitals, made orthogonal by Löwdin's method, and our own script averages over energy, so counts and shares are approximate.", "A shell's centre is the mean energy of the middle 80% of its filled states, over all its element's atoms, and its marks are the means around their 10% and 90% points. Its count includes its share of the bonds, so a formally empty shell has one too.", "Energies are from the valence-band top, and states are counted down to −12 eV, or −17 for K 3p, U 6d and Se 4p. A shell may have gaps between its marks, so its centre is a mean and needn't be a level. Weight in a distant band can pull a mark far out, and the centre too.", "In reality the 5f states of U are much changed by spin–orbit coupling and by correlation, which are left out, so their figures are only a rough guide.", "The shares of the highest filled and the lowest empty state are means over any states that are degenerate with them. Those within 0.3 eV can differ, since a flatter band nearby can outweigh that state.", "The rest of the states lies in shells that aren't named, such as most elements' outer s, or in no orbital, as between the atoms. Most metals' empty p shells aren't projected on, so their neighbours' counts and shares take in part of that weight.", "The empty d shell of Ca is projected on for the shares, and not for the counts.", "The d shells of Ca and U are wide enough to take in part of the neighbours' states, so their weight in the filled states can be too high.", "These states are calculated without spin–orbit coupling, which would split Se 4p.", "The remaining notes are on the crystal's structure and ground state.", "A partly filled 5f shell has several states in r²SCAN, and a calculation can end in one that is up to 0.1 eV per atom above the lowest, with another gap and another ranking of the magnetic orders.", "The ground state's moments on uranium are the spins alone, without the orbital moments that spin–orbit coupling brings. The real moments on uranium, and their order, may be quite different, or they may vanish.", "r²SCAN puts the filled 5f levels of uranium too high and the empty ones too low, so the real gap may be much wider than r²SCAN's.", "With spin–orbit coupling a gap in r²SCAN+rVV10 is usually too narrow, so it needn't be nearer the real one than the gap without.", "r²SCAN+rVV10 can choose the wrong magnetic order, or give one to a crystal that really has none."], "caution": "The crystal's structure or ground state is in some doubt; see the notes after the results.", "values": {"filled_shells": {"K 3p": {"electrons_per_atom": 6.0, "centre_eV": -13.04, "lower_mark_eV": -13.2, "upper_mark_eV": -12.8}, "U 6d": {"electrons_per_atom": 2.6, "centre_eV": null, "lower_mark_eV": null, "upper_mark_eV": -1.5}, "U 5f": {"electrons_per_atom": 2.8, "centre_eV": -0.55, "lower_mark_eV": -1.3, "upper_mark_eV": 0.0}, "Se 4p": {"electrons_per_atom": 5.0, "centre_eV": -1.34, "lower_mark_eV": -2.4, "upper_mark_eV": -0.5}}, "shares_within_0.3_eV_of_the_valence_band_top_percent": {"U 5f": 99, "Se 4p": 1}, "shares_within_0.3_eV_of_the_conduction_band_bottom_percent": {"U 5f": 67, "Se 4p": 25, "Ca 3d": 3, "the rest": 5}, "shares_of_the_highest_filled_state_percent": {"U 5f": 99, "Se 4p": 1}, "shares_of_the_lowest_empty_state_percent": {"U 5f": 73, "Se 4p": 17, "Ca 3d": 4, "the rest": 5}}, "structure": {"cell": {"a": 7.324, "b": 12.678, "c": 7.903, "beta": 107.99}, "sites": [["K", "2a", 0, 0, 0], ["K", "4g", 0, 0.3279, 0], ["Ca", "4h", 0, 0.1661, 0.5], ["U", "2d", 0, 0.5, 0.5], ["Se", "4i", 0.2569, 0, 0.7086], ["Se", "8j", 0.2262, 0.3429, 0.7074]], "relaxed_in": "r²SCAN+rVV10", "starting_structure": "a calculated one from the Alexandria database"}, "ground_state": {"method": "r²SCAN+rVV10", "program": "our DFT code", "energy_above_hull_meV_per_atom": 0, "magnetic_order": "antiferromagnetic"}, "notes_on_the_results": {"notes": ["Part of U 6d lies far down, among the s bands, which pull its lower mark down to −11.5 eV, and can pull its centre too, which comes out at −3.45 eV, so neither is given as a value.", "The highest energy at which K 3p holds most of the states is −12.90 eV, and the next band begins 0.85 eV above that.", "The remaining notes are on the crystal's structure and ground state.", "The spins lie 7.3 Å or more apart and hardly couple, so they would be paramagnetic at all but the lowest temperatures.", "The ground state's band edges weren't searched for again with spin–orbit coupling, so its gap with that may be too wide."]}, "run_times": {"this_property": ["Our DFT code, r²SCAN+rVV10 single point with density of states, 2 runs (24 atoms, 48 k-points, 320-point k-mesh for the density of states, spin-polarised): 4.9 to 6.6 min each on 16 vCPUs (AMD EPYC).", "Of these, the runs added for the analysis of the shells (methods run: r²SCAN+rVV10) used 1.8 vCPU-hours.", "Of these, the runs added for the analysis of the band edges (methods run: r²SCAN+rVV10) used 78 vCPU-minutes.", "A calculation may also rest on runs that weren't added for it."]}}